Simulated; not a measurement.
{"formula": "Rb2YbBr4", "space_group": "I4/mmm", "property": "Bader charges", "method": {"name": "r²SCAN+rVV10, with Bader's analysis of the density", "program": "our DFT code", "known_error": "In our tests on over 100 crystals, our DFT code's and VASP's mean charges of an element differed by 0.01 e in the median, and by about 0.3 e at most, in perchlorates, where our DFT code's match a calculation with all the electrons."}, "notes": ["A Bader charge is not an oxidation state: in a salt it's usually smaller, and in an alloy it also counts how the atoms share the space.", "Our own script averages the atoms' charges, and gives any maximum of the density on a bond between two like atoms of a non-metal or metalloid to those atoms.", "The values leave out spin–orbit coupling.", "The remaining notes are on the crystal's structure and ground state.", "r²SCAN binds trivalent Yb too weakly, by about 0.6 eV for each Yb atom beyond its usual error, and divalent YbCl₂ by 0.4, in our tests against measurement.", "r²SCAN puts ytterbium's filled 4f states too high, so the real gap may be much wider than r²SCAN's.", "The ground state's two gaps alone don't show whether spin–orbit coupling has inverted the bands.", "With spin–orbit coupling a gap in r²SCAN+rVV10 is usually too narrow, unless the bands are inverted, so it needn't be nearer the real one than the gap without."], "values": {"mean_charges_e": {"Rb": 0.87, "Yb": 1.52, "Br": -0.82}, "mean_basin_volumes_Å3": {"Rb": 31.3, "Yb": 16.0, "Br": 43.5}}, "structure": {"cell": {"a": 5.573, "c": 17.145}, "sites": [["Rb", "4e", 0, 0, 0.3609], ["Yb", "2a", 0, 0, 0], ["Br", "4c", 0, 0.5, 0], ["Br", "4e", 0, 0, 0.1664]], "relaxed_in": "r²SCAN+rVV10", "starting_structure": "a calculated one from the Alexandria database"}, "ground_state": {"method": "r²SCAN+rVV10", "program": "our DFT code", "energy_above_hull_meV_per_atom": 39, "magnetic_order": "none"}, "notes_on_the_results": {"notes": ["The basins leave out 5% of the cell, where the density is under 0.001 electrons per bohr³."]}, "run_times": {"this_property": ["Our DFT code, r²SCAN+rVV10 single point with Bader charges (7 atoms, 147 k-points): 27 s on 4 vCPUs (Intel Xeon)."]}}